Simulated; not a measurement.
{"formula": "SiTe", "space_group": "Cm", "property": "electric field gradients and quadrupole couplings", "method": {"name": "r²SCAN+rVV10", "program": "dft", "known_error": "In our tests on 74 crystals, 83 quadrupole couplings of various elements lay typically 10% from the measured ones, and within 25% four times in five, though small ones can be far off."}, "notes": ["The gradients are for atoms at rest. Vzz is the tensor's principal value of largest size. A site's number counts its element's sites in the structure's order.", "Spin–orbit coupling is left out, which can move the gradients at and beside Te. In our tests it moved some heavy elements' by next to nothing, and Bi's in Bi₂Se₃ by over half.", "The remaining notes are on the crystal's structure and ground state.", "Without spin–orbit coupling, a narrow gap in r²SCAN+rVV10 of a compound of Sb, Te, Hg or Tl can be too wide as well as too narrow."], "caution": "The crystal's structure or ground state is in some doubt; see the notes after the results.", "structure": {"cell": {"a": 4.872, "b": 13.994, "c": 4.088, "beta": 118.09}, "sites": [["Si", "2a", 0, 0, 0], ["Si", "2a", 0.2804, 0, 0.6528], ["Te", "4b", 0.1362, 0.3577, 0.7643]], "relaxed_in": "r²SCAN+rVV10", "starting_structure": "a calculated one from the Alexandria database"}, "values": {"sites": {"Si1": {"Vzz_1e21_V_per_m2": -3.65, "asymmetry": 0.32, "Vzz_axis": "along c"}, "Si2": {"Vzz_1e21_V_per_m2": -3.61, "asymmetry": 0.3, "Vzz_axis": "at 26° to its shortest bond (to Si)"}, "Te": {"Vzz_1e21_V_per_m2": -58.4, "asymmetry": 0.11}}}, "ground_state": {"method": "r²SCAN+rVV10", "program": "dft", "energy_above_hull_meV_per_atom": 113, "magnetic_order": "none"}, "notes_on_the_results": {"notes": ["By Löwdin's projections, Si1's p orbital along the axis of Vzz holds 0.97 electrons, and the two across it 0.80 each on average; Si2's p orbital along the axis of Vzz holds 0.97 electrons, and the two across it 0.80 each on average. These counts move charge from anions to cations, so they compare only between sites with like neighbours, and to about 0.03 electron. In our tests an imbalance of under 0.2 electron followed the gradient poorly.", "The remaining notes are on the crystal's structure and ground state.", "Another structure of this formula, one from Alexandria in space group Cmc2_1, lies 55 meV per atom below the crystal."]}, "run_times": {"this_property": ["r²SCAN+rVV10 single point with electric field gradients (4 atoms, 320 k-points): 16 s on 4 vCPUs (AMD EPYC).", "r²SCAN+rVV10 single point (4 atoms, 320 k-points): 21 s on 4 vCPUs (AMD EPYC).", "Together these used 2.5 vCPU-minutes."]}}